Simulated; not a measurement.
{"formula": "Ba6Bi6O17", "space_group": "Immm", "property": "band gap", "method": {"name": "HSE06, without phonons or spin–orbit coupling, but for the values that name the coupling", "program": "dft", "known_error": "In our tests HSE06 closed several narrow gaps, of up to 0.3 eV, and an optical one of 0.75 eV. A zero can also be false where the real crystal has a lower symmetry."}, "notes": ["The calculation keeps the crystal's symmetry, so it could miss a gap that needs orbitals or charges to order, or atoms to pair."], "caution": "The crystal's structure or ground state is in some doubt; see the notes after the results.", "structure": {"cell": {"a": 6.242, "b": 8.566, "c": 18.798}, "sites": [["Ba", "2a", 0, 0, 0], ["Ba", "2d", 0.5, 0, 0.5], ["Ba", "4i", 0, 0, 0.3208], ["Ba", "4j", 0.5, 0, 0.1612], ["Bi", "4h", 0, 0.2443, 0.5], ["Bi", "8l", 0, 0.2503, 0.1658], ["O", "2b", 0, 0.5, 0.5], ["O", "4i", 0, 0, 0.1733], ["O", "4j", 0.5, 0, 0.3397], ["O", "8k", 0.25, 0.25, 0.25], ["O", "16o", 0.2467, 0.2409, 0.0833]], "relaxed_in": "r²SCAN", "starting_structure": "a calculated one from the Materials Project"}, "values": {"band_gap_eV": 0.0, "band_gap_with_spin_orbit_eV": 0.0}, "ground_state": {"method": "r²SCAN", "program": "dft", "energy_above_hull_meV_per_atom": 60, "band_gap_eV": 0.0, "band_gap_with_spin_orbit_eV": 0.0, "magnetic_order": "none"}, "notes_on_the_results": {"notes": ["When HSE06 is made self-consistent with spin–orbit coupling, there is still no gap.", "The remaining notes are on the crystal's structure and ground state.", "By the formula's charges, its Bi has a partly filled s shell, so in the real crystal those ions may split into two valences and open a gap. In our tests BaBiO₃, SrBiO₃ and BiO₂ were metals with one Bi site, but had gaps in lower forms with two."]}, "run_times": {"this_property": ["HSE06 single point with band energies (29 atoms, 48 k-points, bands at 8 k-points): 80 s on 32 vCPUs (Intel Xeon).", "r²SCAN+SOC single point with band energies (29 atoms, 64 k-points, with a search for the band edges over many further k-points): 1.8 min on 16 vCPUs (Intel Xeon).", "HSE06+SOC single point with band energies (29 atoms, 48 k-points, bands at 3 k-points): 25 min on 8 vCPUs (AMD EPYC).", "Together these used 4.6 vCPU-hours."]}}